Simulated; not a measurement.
{"formula": "Nb6AlTe", "space_group": "Pm-3", "property": "Raman spectrum", "method": {"name": "harmonic modes at Γ, from force constants by perturbation theory in r²SCAN", "program": "The DFT code, with our own scripts for the modes and their symmetries", "known_error": "In our tests on 8 metals, half of 23 measured Raman lines were met within 2.1%, but three were 13 to 15% off."}, "notes": ["Only a few kinds of bond are examined in naming a mode's motion, so it may also stretch others.", "The lines' areas aren't calculated.", "The k-points can move a metal's low modes far: in our tests a denser mesh raised one by half in one metal, and made a large imaginary one real in another.", "The values leave out spin–orbit coupling."], "caution": "Some of these results are doubtful; see the notes after them.", "values": {"lines_allowed_by_symmetry": 4, "strongest_line_cm-1": null, "strongest_line_percent_of_area": null, "strongest_line_efficiency_1e-9_per_cm_per_sr": null, "total_efficiency_1e-9_per_cm_per_sr": null, "lines": [{"frequency_cm-1": 125, "symmetry": "Tg", "kinetic_energy_and_motion": "Nb 100%"}, {"frequency_cm-1": 139, "symmetry": "Eg", "kinetic_energy_and_motion": "Nb 100%"}, {"frequency_cm-1": 141, "symmetry": "Tg", "kinetic_energy_and_motion": "Nb 100%; stretches Nb–Te"}, {"frequency_cm-1": 185, "symmetry": "Ag", "kinetic_energy_and_motion": "Nb 100%"}], "optical_modes_by_where_symmetry_allows_them": {"Raman": "Ag + Eg + 2Tg", "infrared": "4Tu"}}, "structure": {"cell": {"a": 5.229}, "sites": [["Nb", "6f", 0.2459, 0, 0.5], ["Al", "1a", 0, 0, 0], ["Te", "1b", 0.5, 0.5, 0.5]], "relaxed_in": "r²SCAN", "starting_structure": "a guess, made by putting other elements into another crystal's structure, and relaxing or resizing it with learned potentials"}, "ground_state": {"method": "r²SCAN", "program": "dft", "energy_above_hull_meV_per_atom": 0, "magnetic_order": "none"}, "notes_on_the_results": {"notes": ["In r²SCAN the crystal has no gap, so any laser would be in resonance.", "A separate calculation of its harmonic spectrum, by frozen waves, found no imaginary mode at its own wavevectors."]}, "run_times": {"this_property": ["r²SCAN DFPT Γ-point phonons with their ground state (8 atoms, 686 k-points): 8.0 min on 16 vCPUs (Intel Xeon)."]}}